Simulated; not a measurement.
{"property": "core-level binding energies and their shifts (XPS)", "surface": "Si(100)-(2×1), with one NH₂ and one H on each dimer, and every NH₂ on the same side of the row", "species": "What this step leaves on the surface.", "step": "First ligand exchange, on Si(100)-(2×1), with one NH₂ and one H on each dimer, and every NH₂ on the same side of the row: SiMe₃(NMe₂) binds at N–H and loses NMe₂ as HNMe₂", "equation": "N–H* + SiMe₃(NMe₂) → N–SiMe₃* + HNMe₂", "notation": "A star marks what is bound to the surface. Me is methyl and NMe₂ is dimethylamido.", "molecules": ["SiMe₃(NMe₂), (dimethylamino)trimethylsilane (DMATMS)", "HNMe₂, dimethylamine"], "structure_from": "r²SCAN+rVV10 in our DFT code relaxed it, after a search with a learned potential. In that functional the step's energy is -0.35 eV, where a negative one is downhill. That doesn't show that the step occurs, and the product may have lower forms.", "series": ["Core levels after a step on several surfaces: SiMe₃(NMe₂) binds at X–H and loses NMe₂ as HNMe₂, changing the surface", "Core levels after a step on Si(100)-(2×1), with one NH₂ and one H on each dimer, and every NH₂ on the same side of the row: a precursor of Si binds at N–H and loses NMe₂ as HNMe₂, changing the rest of the precursor"], "slab": "The slab was cut from the bulk crystal, with 7 atomic layers and an H-capped back. The lowest 2 layers and their H are held. The top's arrangement is the lowest in DFT of several that annealing with the learned potential PET-MAD-S proposed. Here its cell has 57 Si, 4 N, 36 H and 3 C in all, on 1.18 nm², which makes 0.85 of the added species per nm².", "definition": "A binding energy is the energy that takes one electron out of that atom's core shell, with the other electrons relaxed and the nuclei held, as in the main line of an X-ray photoelectron spectrum (XPS). It counts from the clean face's vacuum level, with the substrate's own lines held where they are on the clean face, as spectra are aligned in practice. A measured spectrum counts from the sample's Fermi level, and so lies several eV lower, so it's the distances between the lines here, the substrate's included, that compare with one. A shift is this line less the other, so that a positive one is a higher binding energy. Its initial-state part is the change in the depth of the shell's Kohn–Sham level without a hole, and its final-state part is the rest, which is negative where the hole is better screened. Satellites, multiplets and vibrations are left out.", "method": "Plane-wave PAW DFT in VASP 6.6.1, in r²SCAN, HSE06 and PBEsol, all on that one structure, with a cutoff of 450 eV, real-space projectors, Gaussian smearing of 0.05 eV, a shifted 2×2 mesh, and the Coulomb kernel cut off across the vacuum. The PAW files are Si_GW, N_GW, H and C. Each energy is the difference of two self-consistent total energies, with and without the hole (ΔSCF). The hole is spherical and has no spin, and the rest of the core is frozen. The runs have no spin. The electron leaves the slab. Our own classical correction turns the thin slab, with a hole in every cell, into a thick solid with one hole. It treats the hole as a charge in a layered dielectric (after Komsa and Pasquarello, Phys. Rev. Lett. 110, 095505, 2013), whose permittivity is the slab's own answer to a field in r²SCAN. With a hole the bands' fillings are held, with few or no empty bands, so VASP's warnings of too few bands and of their order are expected. The energy is minimised until a step gains under 3 meV, or for at most 16 steps (twice, if those still gain over 30), in PBEsol from the ground state's orbitals, and then in each other functional from the last one's. That aims at the state which grows out of the ground state, though where the hole pulls an empty level down, electrons can drift into it. HSE06 took one point of that mesh, plus r²SCAN's change from there to the whole mesh. Charges are Bader's, from critic2, and count the hole's own. They're only a rough guide to a shift, since a hole makes its atom's basin swell, and the border between two atoms of one element moves easily. So a species' gain of Bader electrons overstates what the hole draws from the slab, most of all where its atom is bonded to the surface. A bond here is a distance within about 0.4 Å of the sum of two covalent radii. For H that is 0.3 Å, so a line's fragment may be named without an H that bridges to the surface.", "scale": "The calculation gives only differences, so each functional is made to match one measured line of each element, which no shift depends on: Si 2p3/2 at 107.1 eV in SiH4 gas (our estimate from the 107.3 eV that Ozaki et al., 2016 give for Si 2p, which we take for the doublet's centre); C 1s at 290.84 eV in CH4 gas (as given by Wang and Chong, 2025); N 1s at 405.52 eV in NH3 gas (as given by Jana and Herbert, 2023).", "known_errors": "Our lab check was on bare and ended faces of Si, Ge, diamond and SiC, small organic molecules on Si and Ge, and bare III–V faces. r²SCAN missed 31 measured shifts between two lines of one element in one sample by 0.12 eV on average, or 25% of their mean size (HSE06 by 0.12 eV and PBEsol by 0.14 eV), and by 0.6 at most, and had the right sign in 24 of the 25 of 0.2 eV or more. It missed 6 distances between lines of unlike elements by 0.17 eV on average, or 0.06% (HSE06 by 0.16 eV and PBEsol by 0.24 eV), and by 0.3 at most. In a change of those from one species or surface to another it missed by 0.23 eV, or 25% of the changes' mean size. That met our own marks. It had no case like this one, with such a species on this sort of substrate, so these values' errors may be larger. On the molecules by which we chose the PAW files, r²SCAN's shifts differed on average from those of all-electron PySCF, whose whole core relaxes, by 0.18 eV for Si (7%; 6 molecules; 0.11 eV in the final-state part alone), 0.05 eV for C (1%; 10 molecules; 0.03 eV in the final-state part alone) and 0.04 eV for N (1%; 8 molecules; 0.02 eV in the final-state part alone). In tests on a few insulators and semiconductors, a line moved by 0.03 eV on average and 0.16 at most with the holes twice as far apart, at the same coverage (21 holes, in PBEsol); by 0.03 eV on average and 0.10 at most with a thicker slab (9 holes, in PBEsol); by 0.01 eV on average and 0.08 at most with a finer k-mesh (15 holes, in PBEsol); by 0.03 eV on average and 0.13 at most with a cutoff of 600 eV and exact projectors (9 holes, in r²SCAN). No shift of a surface species from a free molecule was checked against measurements, and such a one also has the error of the face's vacuum level. The lines are for this coverage, and include the field of the species in the other cells. In three PBEsol tests outside metals, a quarter of the coverage moved a line by 0.14 to 0.37 eV, or 14 to 27% of the species' change to the vacuum level. A line also depends on its structure: bonds 0.02 Å shorter moved one molecule's Hf 4f by 0.22 eV.", "substrate": {"about": "Its own lines are of a hole on one atom near the clean slab's middle, which is only 6 Å under its outermost atoms, moved by their initial-state shifts to the mean of that element's atoms there.", "binding_energy_eV": {"Si 2p3/2": {"r²SCAN": 103.25, "HSE06": 103.36, "PBEsol": 103.39}}, "standard_deviation_of_those_atoms'_levels_in_r²SCAN_eV": {"Si": 0.16}, "electronic_permittivity_in_the_slab's_middle_in_r²SCAN": 11.2, "change_of_the_vacuum_level_from_the_clean_face's_in_r²SCAN_eV": -0.11}, "lines": [{"line": "Si 2p3/2", "atom": "Si1", "which_is": "Si in C3H9Si, bonded to 3 C, and to N of the surface", "atoms_like_it_with_itself": 1, "bond_lengths_ang": {"C": [1.87, 1.87, 1.88], "surface N": [1.73]}, "height_over_the_clean_face's_outermost_heavy_atom_ang": 1.4, "binding_energy_eV": {"r²SCAN": 104.8, "HSE06": 104.81, "PBEsol": 104.74}, "shifts": [{"from": "the substrate's own line", "eV": {"r²SCAN": 1.55, "HSE06": 1.46, "PBEsol": 1.36}, "initial-state_part_in_r²SCAN_eV": -0.16, "final-state_part_in_r²SCAN_eV": 1.71}, {"from": "free SiMe3(NMe2)'s Si bonded to N and 3 C", "eV": {"r²SCAN": -1.06, "HSE06": -1.06, "PBEsol": -1.11}, "initial-state_part_in_r²SCAN_eV": 0.24, "final-state_part_in_r²SCAN_eV": -1.3}], "in_r²SCAN": {"bader_charge_without_and_with_the_hole_e": [2.88, 2.19], "species'_gain_of_bader_electrons_with_the_hole": 0.31, "correction_for_the_hole's_images_already_included_eV": 3.1}}, {"line": "C 1s", "atom": "C2", "which_is": "C in C3H9Si, bonded to 3 H and Si", "atoms_like_it_with_itself": 3, "bond_lengths_ang": {"H": [1.09, 1.09, 1.09], "Si": [1.87]}, "height_over_the_clean_face's_outermost_heavy_atom_ang": 2.8, "binding_energy_eV": {"r²SCAN": 288.76, "HSE06": 288.79, "PBEsol": 288.78}, "shifts": [{"from": "free SiMe3(NMe2)'s C bonded to 3 H and Si", "eV": {"r²SCAN": -0.91, "HSE06": -0.91, "PBEsol": -0.96}, "initial-state_part_in_r²SCAN_eV": 0.13, "final-state_part_in_r²SCAN_eV": -1.04}], "in_r²SCAN": {"bader_charge_without_and_with_the_hole_e": [-0.76, -1.4], "species'_gain_of_bader_electrons_with_the_hole": 0.09, "range_of_the_like_atoms'_initial-state_shifts_from_this_one_eV": [-0.08, 0.1], "correction_for_the_hole's_images_already_included_eV": 3.38}}, {"line": "N 1s", "atom": "N3", "which_is": "surface N bonded to H and Si, and to Si of the species", "atoms_like_it_with_itself": 1, "bond_lengths_ang": {"H": [1.02], "Si": [1.73], "species Si": [1.73]}, "hydrogen_bonds": ["donated to N, 2.26 Å from the H"], "height_over_the_clean_face's_outermost_heavy_atom_ang": 0.0, "binding_energy_eV": {"r²SCAN": 401.48, "HSE06": 401.48, "PBEsol": 401.53}, "in_r²SCAN": {"bader_charge_without_and_with_the_hole_e": [-1.99, -1.61], "correction_for_the_hole's_images_already_included_eV": 2.79}}], "agreement_of_the_functionals": {"shifts_whose_sign_they_agree_on": 3, "shifts_whose_sign_they_disagree_on": 0, "their_mean_span": "0.10 eV, or 8% of the shifts' mean size"}, "clean_face's_top_atoms'_binding_energies_in_r²SCAN_eV": ["N bonded to 2 H and Si, 0.0 Å deep: 402.50", "Si bonded to N and 3 Si, 1.7 Å deep: 103.94", "Si bonded to H and 3 Si, 1.7 Å deep: 103.53", "Si bonded to 4 Si, 2.9 Å deep: 103.11"], "structure": {"about": "In Å, with z along the outward normal. The atoms with lines are numbered, and the rest of the species and the slab's nearest atoms follow.", "cell_ang": [[10.872, 0.0, 0.0], [0.0, 10.872, 0.0], [0.0, 0.0, 25.0]], "atoms": ["Si1 0.00 0.00 0.00", "C2 -1.05 -0.56 1.44", "N3 -0.54 -0.87 -1.40", "C -0.24 1.84 -0.27", "H 0.10 2.14 -1.27", "H -1.30 2.08 -0.20", "H 0.29 2.45 0.46", "H -0.76 -0.05 2.36", "H -0.96 -1.63 1.60", "H -2.11 -0.33 1.26", "C 1.80 -0.42 0.34", "H 1.86 -1.45 0.71", "H 2.25 0.22 1.10", "H 2.42 -0.38 -0.56", "H -1.24 -1.58 -1.20", "Si 0.13 -1.10 -2.97", "H 2.56 1.74 -0.64", "H -3.21 2.29 -1.62", "H 2.36 3.23 -1.30", "N 2.87 2.35 -1.37", "H 5.03 -0.42 -1.63", "H 2.27 -3.18 -1.64", "H -0.45 5.04 -1.62", "Si 2.99 1.71 -2.99", "N -2.83 -3.19 -1.40", "Si -1.58 -2.01 -4.31", "Si 4.64 -0.06 -3.03", "Si 1.12 0.73 -4.13", "H -3.53 -2.46 -1.33", "Si 1.89 -2.78 -3.03"]}, "run_times": ["the ground state of a slab in VASP, in PBEsol and then r²SCAN, with its answer to a field (100 atoms): 451 s on 16 vCPUs (AMD EPYC).", "the ground state of a slab in VASP, in PBEsol and then r²SCAN and then HSE06 (100 atoms): 535 s on 16 vCPUs (AMD EPYC).", "a core hole of a slab in VASP, in PBEsol and then r²SCAN, 3 runs (100 atoms): 213 to 400 s each on 16 vCPUs (AMD EPYC, Intel Xeon).", "a core hole of a slab in VASP, in PBEsol and then r²SCAN and then HSE06, 3 runs (100 atoms): 357 to 538 s each on 16 vCPUs (AMD EPYC)."]}